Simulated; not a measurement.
{"formula": "Re2P", "space_group": "Pnma", "property": "relaxed structure and ground state", "method": {"name": "revPBE", "program": "dft", "in_general": "The crystal is relaxed with density functional theory in a plane-wave PAW code, using revPBE, a GGA functional, with spin. DFT starts from a learned potential's guess (PET-MAD or PET-OMat) where that lies near the starting structure, and from the starting structure too where the guess goes far. A few collinear magnetic orders are tried wherever a moment survives, and the relaxation keeps the starting symmetry unless such an order lowers it. All this is at 0 K, for perfectly ordered crystals, without zero-point energy, spin–orbit coupling, a Hubbard U or long-range dispersion forces."}, "structure": {"cell": {"a": 5.578, "b": 2.964, "c": 10.136}, "sites": [["Re", "4c", 0.1469, 0.25, 0.2131], ["Re", "4c", 0.174, 0.25, 0.9353], ["P", "4c", 0.0973, 0.25, 0.6019]], "relaxed_in": "revPBE", "starting_structure": "a measured one from the Crystallography Open Database", "before_relaxation": {"space_group": "Pnma", "cell": {"a": 5.54, "b": 2.939, "c": 10.04}, "sites": [["Re", "4c", 0.148, 0.25, 0.215], ["Re", "4c", 0.1705, 0.25, 0.9345], ["P", "4c", 0.105, 0.25, 0.61]]}}, "values": {"volume_Å3_per_atom": 13.97, "density_g_per_cm3": 15.99, "formation_energy_eV_per_atom": -0.272, "band_gap_eV": 0.0, "magnetic_order": "none"}, "measured": ["Measured at an unlisted temperature: a = 5.540 Å, b = 2.939 Å and c = 10.040 Å (Wyckoff, Crystal Structures, volume 1, 1963; COD 9009204). The relaxed volume is 2.5% larger. In the measured cell, the relaxed fractional coordinates put every atom within 0.10 Å of its measured place."], "notes_on_the_results": {"notes": ["Relaxed Re₂P: space group Pnma, 12 atoms in the primitive cell, 13.97 Å³ per atom, 15.99 g/cm³", "Neighbours: Re1 has 4 P (2 at 2.35 and 2 at 2.75 Å, the nearest two 78° apart) and 9 Re at 2.77 to 2.96 Å. Re2 has 3 P (1 at 2.39 and 2 at 2.58 Å) and 9 Re at 2.77 to 2.96 Å [1 more P at 3.24 Å]. P has 7 Re at 2.35 to 2.75 Å and 2 P at 2.76 Å.", "Formation energy: −0.272 eV per atom, from hcp Re (space group P6_3/mmc) and black P (space group Cmce; measured enthalpies usually start from red P or else from white P, which lies higher).", "Magnetism: no moments. No lower state came from starting with parallel spins.", "Band gap (revPBE): none, so it is a metal. The density of states at the Fermi level, averaged over about 0.1 eV, is 0.47 per eV per atom."]}, "run_times": {"this_calculation": ["revPBE single point, 5 runs (12 atoms): from 9 s (60 k-points, spin-polarised) to 24 s (546 k-points) on 4 vCPUs (AMD EPYC), summing to 68 s.", "revPBE relaxation (12 atoms, 240 k-points, 9 steps): 17 s on 16 vCPUs (Intel Xeon).", "revPBE single point with band energies (12 atoms, 270 k-points, bands at 252 k-points): 16 s on 16 vCPUs (AMD EPYC).", "Together these used 13 vCPU-minutes."]}}